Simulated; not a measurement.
{"formula": "Mn2CrF6", "space_group": "P4_2/mnm", "property": "altermagnetism and spin splitting", "method": {"name": "r²SCAN+U (U = 1.7 eV on Mn and 1 eV on Cr)", "program": "dft", "known_error": "Its classing of a given order agreed with a second analysis for all 137 antiferromagnets in our tests, and r²SCAN overstated the largest splitting by 40% in the one metal that we set against photoemission (Yang et al., arXiv:2405.12575)."}, "notes": ["The remaining notes are on the crystal's structure and ground state.", "In our tests on five chlorides and bromides, the gap in r²SCAN with a U was up to 1.5 eV too narrow. We have tested no fluoride, whose gap may be several eV too narrow.", "r²SCAN+U can choose the wrong magnetic order, or give one to a crystal that really has none."], "caution": "The crystal's structure or ground state is in some doubt; see the notes after the results.", "structure": {"cell": {"a": 4.79, "c": 10.18}, "sites": [["Mn", "4e", 0, 0, 0.3334], ["Cr", "2a", 0, 0, 0], ["F", "4f", 0.2955, 0.2955, 0], ["F", "8j", 0.305, 0.305, 0.3309]], "relaxed_in": "r²SCAN+U (U = 1.7 eV on Mn and 1 eV on Cr)", "starting_structure": "a calculated one from the Alexandria database"}, "values": {"is_altermagnet": true, "largest_spin_moment_within_a_sphere_μB": 4.22, "wave_type": "d", "mean_splitting_in_the_top_1_eV_of_filled_states_eV": 0.006, "mean_splitting_in_the_bottom_1_eV_of_empty_states_eV": 0.053, "largest_splitting_in_those_filled_states_eV": 0.02, "is_clearly_below_other_sorts_of_order": true, "best_other_order_less_best_altermagnet_meV_per_magnetic_atom": 1.3}, "ground_state": {"method": "r²SCAN+U", "program": "dft", "energy_above_hull_meV_per_atom": 25, "magnetic_order": "antiferromagnetic"}, "notes_on_the_results": {"notes": ["In the calculated order, spins are parallel out to 3.39 Å, and opposed in all of the Cr–Mn pairs at 3.79 Å and in all of the Mn–Mn pairs at 3.79 Å. The real crystal's pattern can be another.", "It is an altermagnet, of d-wave type. No translation or inversion takes one spin's atoms to the other's, but a fourfold screw rotation does. So the two spins' bands are split, with a sign that changes across two surfaces through Γ. Of the orders that were searched, the best that isn't an altermagnet lies 2.6 meV per Mn or Cr atom higher. An order that alternates from cell to cell is no altermagnet. For each of the 5 distinct ways to double the cell, the one that is most like this order was also run, with no atom moved from this order's own relaxed structure. The lowest of those, which alternates across the (001) planes, lies 1.3 meV per Mn or Cr atom higher. The energy that is given for the best other order counts the lowest of the doubled cells too.", "The splittings leave out spin–orbit coupling, and are between each band and the same band of the other spin at its k-point. A mean splitting is over a mesh of 1,009 k-points that is skewed to keep off the planes where symmetry allows no splitting. The largest splitting found in the top 1 eV of the filled states is 0.020 eV, between −0.03 and −0.01 eV from the valence top, at a point near k = (0.21, 0.18, 0.45). Bands are paired in order of energy, which understates a splitting where they cross. Here k is in the reciprocal axes of the conventional cell.", "The remaining notes are on the crystal's structure and ground state.", "The lowest calculated mixture of competing phases rests on the fitted energy of Cr, with which that metal's compounds are usually off by 0.1 eV for each of its atoms, and seldom by over 0.3. Alloys and other metal-rich compounds of Cr are left out in r²SCAN+U, and one of them might lower the mixture."]}, "run_times": {"this_property": ["r²SCAN+U single point with band energies (18 atoms, 192 k-points, bands at 504 k-points, spin-polarised): 54 s on 16 vCPUs (AMD EPYC).", "r²SCAN+U single point, 6 runs (spin-polarised): from 13 s (18 atoms, 128 k-points) to 51 s (36 atoms, 64 k-points) on 16 vCPUs (AMD EPYC), summing to 2.8 min.", "Together these used 59 vCPU-minutes."]}}